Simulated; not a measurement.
{"formula": "Mo2Te3Se", "space_group": "P3m1", "property": "phonon spectrum", "method": {"name": "harmonic phonons by finite displacements in r²SCAN+rVV10", "program": "The DFT code for the forces and phonopy 4.13 for the interpolation, with our own scripts for the force constants and sums", "known_error": "In our tests of r²SCAN on insulators without moments, the highest optical frequency at Γ, without any longitudinal shift, was typically 1.3% from the measured one (91 crystals) and the entropy at 298 K 1.2% (62), with nine in ten within about 6 and 4%, but one soft polar mode was 30% too low."}, "notes": ["The force constants are from frozen waves at 4 distinct wavevectors, on a superlattice that is at least 6 Å across.", "The LO–TO splitting is from Born charges and ε∞ found by perturbation theory with r²SCAN.", "The optical frequencies at Γ are without the shift of the longitudinal modes.", "The sums over the modes are given whether or not the crystal survives to each temperature, and leave out anharmonicity and thermal expansion.", "An instability between the calculated wavevectors could be missed, as could a weak one to a uniform strain.", "The Debye temperature is that of a Debye spectrum with the same mean frequency, and can lie far from the usual one, which rests on the sound waves.", "The dispersion's lines are in the reciprocal axes of the conventional cell, and run from Γ up to the wave that doubles the primitive cell. A point with * is interpolated, which is least sure for the lowest branches, and can make a real mode imaginary. At ζ = 0 the longitudinal modes have their shift for that direction. On a superlattice under 10 Å across, a low mode with * can be off by half or more, as one was in our test of HfVGe.", "The values leave out spin–orbit coupling.", "The remaining notes are on the crystal's structure and ground state.", "Without spin–orbit coupling, a narrow gap in r²SCAN+rVV10 of a compound of Sb, Te, Hg or Tl can be too wide as well as too narrow."], "caution": "Some of these results are doubtful; see the notes after them.", "structure": {"cell": {"a": 3.481, "c": 13.903}, "sites": [["Mo", "1a", 0, 0, 0], ["Mo", "1b", "1/3", "2/3", 0.4844], ["Te", "1a", 0, 0, 0.3535], ["Te", "1a", 0, 0, 0.6149], ["Te", "1b", "1/3", "2/3", 0.8683], ["Se", "1b", "1/3", "2/3", 0.114]], "relaxed_in": "r²SCAN+rVV10", "starting_structure": "a calculated one from the Materials Project"}, "values": {"has_imaginary_modes": false, "highest_frequency_cm-1": 319, "optical_frequencies_at_gamma_cm-1": [24, 24, 39, 120, 120, 138, 138, 176, 203, 241, 241, 257, 257, 294, 318], "highest_longitudinal_frequency_at_gamma_cm-1": 319, "frequencies_at_zone_boundary_cm-1": {"A": [16, 16, 18, 18, 26, 28, 120, 120, 138, 138, 176, 203, 241, 241, 257, 257, 295, 319], "M": [82, 89, 104, 108, 115, 130, 136, 154, 156, 171, 172, 191, 239, 246, 248, 249, 263, 270], "L": [82, 89, 104, 111, 113, 130, 136, 154, 156, 170, 172, 191, 239, 246, 248, 249, 263, 270]}, "dispersion_cm-1": {"(ζ, 0, 0)": {"ζ = 0": [0, 0, 0, 24, 24, 39, 120, 120, 138, 138, 176, 203, 241, 245, 257, 261, 294, 318], "ζ = 1/8*": [31, 36, 40, 47, 52, 57, 122, 130, 140, 146, 172, 198, 240, 250, 256, 262, 288, 310], "ζ = 1/4*": [57, 64, 70, 72, 90, 99, 128, 145, 146, 162, 163, 188, 240, 251, 253, 262, 277, 293], "ζ = 3/8*": [75, 82, 96, 102, 104, 124, 133, 151, 155, 165, 171, 186, 239, 249, 250, 256, 267, 276], "ζ = 1/2": [82, 89, 104, 108, 115, 130, 136, 154, 156, 171, 172, 191, 239, 246, 248, 249, 263, 270]}, "(ζ, ζ, 0)": {"ζ = 0": [0, 0, 0, 24, 24, 39, 120, 120, 138, 138, 176, 203, 241, 245, 257, 261, 294, 318], "ζ = 1/6*": [72, 76, 79, 82, 93, 105, 133, 148, 150, 161, 164, 185, 239, 251, 251, 262, 274, 287], "ζ = 1/4*": [98, 102, 104, 108, 114, 120, 146, 151, 161, 162, 169, 180, 236, 244, 249, 258, 263, 267], "ζ = 1/3*": [96, 114, 117, 119, 122, 131, 148, 152, 156, 167, 171, 173, 235, 242, 248, 258, 259, 260], "ζ = 1/2": [82, 89, 104, 108, 115, 130, 136, 154, 156, 171, 172, 191, 239, 246, 248, 249, 263, 270]}, "(0, 0, ζ)": {"ζ = 0": [0, 0, 0, 24, 24, 39, 120, 120, 138, 138, 176, 203, 241, 241, 257, 257, 295, 319], "ζ = 1/8*": [5, 5, 7, 24, 24, 38, 120, 120, 138, 138, 176, 203, 241, 241, 257, 257, 295, 319], "ζ = 1/4*": [9, 9, 15, 22, 22, 36, 120, 120, 138, 138, 176, 203, 241, 241, 257, 257, 295, 319], "ζ = 3/8*": [13, 13, 20, 20, 21, 32, 120, 120, 138, 138, 176, 203, 241, 241, 257, 257, 295, 319], "ζ = 1/2": [16, 16, 18, 18, 26, 28, 120, 120, 138, 138, 176, 203, 241, 241, 257, 257, 295, 319]}}, "density_of_states": {"bin_width_cm-1": 20, "percent_of_modes": [0, 1, 3, 5, 10, 11, 8, 12, 11, 5, 0, 5, 16, 10, 2, 1]}, "mean_frequency_cm-1": 169, "mean_frequency_by_element_cm-1": {"Mo": 210, "Te": 139, "Se": 177}, "debye_temperature_of_the_mean_frequency_K": 324, "widest_gap_cm-1": 32, "branch_groups": [{"branches": 12, "range_cm-1": [0, 203], "kinetic_energy_percent": {"Te": 66, "Se": 19, "Mo": 15}}, {"branches": 6, "range_cm-1": [235, 319], "kinetic_energy_percent": {"Mo": 70, "Te": 17, "Se": 12}}], "zero_point_energy_meV_per_atom": 31.4, "vibrational_free_energy_meV_per_atom": {"50 K": 31, "100 K": 27, "200 K": 8, "298 K": -22, "600 K": -156, "1000 K": -394}, "vibrational_entropy_J_per_K_mol_atoms": {"50 K": 3.5, "100 K": 11.3, "200 K": 24.5, "298 K": 33.6, "600 K": 50.5, "1000 K": 63.1}, "isochoric_heat_capacity_J_per_K_mol_atoms": {"50 K": 7.1, "100 K": 15.6, "200 K": 21.8, "298 K": 23.4, "600 K": 24.5, "1000 K": 24.8}, "isochoric_specific_heat_at_298_K_J_per_g_K": 0.215, "mean_on_site_force_constant_N_per_m": {"Mo": 282, "Te": 167, "Se": 163}, "rms_displacement_along_one_axis_at_298_K_Å": {"Mo": 0.074, "Te": 0.079, "Se": 0.08}, "rms_displacement_along_one_axis_at_0_K_Å": {"Mo": 0.033, "Te": 0.034, "Se": 0.038}, "rms_displacement_by_axis_at_298_K_Å": {"Mo": {"c": 0.07, "perpendicular to c": 0.075}, "Te": {"c": 0.076, "perpendicular to c": 0.08}, "Se": {"c": 0.076, "perpendicular to c": 0.083}}}, "ground_state": {"method": "r²SCAN+rVV10", "program": "dft", "energy_above_hull_meV_per_atom": 21, "magnetic_order": "none"}, "notes_on_the_results": {"notes": ["The zone's boundary is listed only where a wave doubles the cell. The softest mode there has 68% of its kinetic energy on Te and 28% on Mo, and moves the atoms mostly perpendicular to c.", "The displacements are rough, since they rest on long waves that slide layers, chains or molecules past one another.", "The remaining notes are on the crystal's structure and ground state.", "Learned potentials relaxed some other structures of this formula and put them higher, and DFT didn't calculate them, so one may still be lower."]}, "run_times": {"this_property": ["r²SCAN+rVV10 single point (6 atoms, 576 k-points): 26 s on 4 vCPUs (AMD EPYC).", "r²SCAN+rVV10 single point, 42 runs: from 18 s to 80 s (both of those: 6 atoms, 576 k-points) on 16 vCPUs, summing to 21 min.", "r²SCAN DFPT permittivity and Born charges with their ground state (6 atoms, 225 k-points, further k-points of its own for the field's response): 53 s on 4 vCPUs (Intel Xeon 6975P-C).", "phonopy, phonon spectrum and thermal properties from given force constants (6 atoms): 2 s on 4 vCPUs (AMD EPYC).", "phonopy, phonon density of states from given force constants (6 atoms): 2 s on 4 vCPUs (AMD EPYC).", "phonopy, phonon dispersion from given force constants (6 atoms): 1 s on 4 vCPUs (AMD EPYC).", "Together these used 5.8 vCPU-hours."]}}